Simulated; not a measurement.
{"formula": "Hf6NiSn2", "space_group": "P-62m", "property": "Mössbauer parameters", "of": {"nucleus": "119Sn"}, "method": {"name": "r²SCAN", "program": "dft", "known_error": "In our tests its isomer shifts missed 27 measured ones by 0.12 mm/s on average, and its splittings were typically a quarter off, and too large for tin(II)."}, "notes": ["The parameters are for atoms at rest. Velocities are for the γ ray of 23.87 keV. The splitting has the sign of eQVzz, for the excited level's tabulated quadrupole moment Q of −132 mb (Stone, IAEA, INDC(NDS)-0833, 2021).", "The isomer shift is against CaSnO₃ or SnO₂, from the density at the nucleus by a straight line that is fitted to the measured shifts of 27 sites. How well it ranks similar crystals hasn't been tested.", "Spin–orbit coupling is left out, which can move the gradients at and beside Hf and Sn. In our tests it moved some heavy elements' by next to nothing, and Bi's in Bi₂Se₃ by over half."], "structure": {"cell": {"a": 7.852, "c": 3.476}, "sites": [["Hf", "3f", 0.394, 0, 0], ["Hf", "3g", 0.7574, 0, 0.5], ["Ni", "1a", 0, 0, 0], ["Sn", "2d", "1/3", "2/3", 0.5]], "relaxed_in": "r²SCAN", "starting_structure": "a calculated one from the Alexandria database"}, "values": {"sites": {"Sn": {"isomer_shift_mm_per_s": 1.65, "quadrupole_splitting_mm_per_s": -1.11, "Vzz_1e21_V_per_m2": 13.4, "asymmetry": 0, "Vzz_axis": "along c"}}}, "ground_state": {"method": "r²SCAN", "program": "dft", "energy_above_hull_meV_per_atom": 0, "magnetic_order": "none"}, "notes_on_the_results": {"notes": ["By Löwdin's projections, Sn's valence shell holds 1.28 s and 3.13 p electrons, of which the p orbital along the axis of Vzz holds 0.92 electrons, and the two across it 1.10 each on average. These counts move charge from anions to cations, so they compare only between sites with like neighbours, and to about 0.03 electron. In our tests an imbalance of under 0.2 electron followed the gradient poorly. In a few test crystals an s electron was worth about +3.6 mm/s of shift, and a p electron −0.4."]}, "run_times": {"this_property": ["r²SCAN single point with electric field gradients (9 atoms, 2,904 k-points): 43 s on 16 vCPUs (AMD EPYC).", "r²SCAN single point with electric field gradients (9 atoms, 1,152 k-points): 77 s on 4 vCPUs (AMD EPYC).", "r²SCAN single point (9 atoms, 686 k-points): 64 s on 4 vCPUs (AMD EPYC).", "Together these used 21 vCPU-minutes."]}}